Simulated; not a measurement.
{"formula": "Ag6NiF8", "space_group": "R-3", "property": "magnetic ground state among collinear orders", "method": {"name": "r²SCAN+U (U = 2.4 eV on Ni)", "program": "dft", "known_error": "On oxides and halides with a U in our tests, it told rightly whether a magnet has a net moment or is an antiferromagnet in 158 of 184, missed measured ordered moments by 0.3 μB on average, and gave an order to 10 of 11 that really have none. Its competing phases and elements may have used any of our builds. Put on one zero, their energies agreed within 0.13 meV per atom in nine of ten, but about one magnetic run in fifty ended in another state."}, "notes": ["The moments are spins alone, and a site's is that within a sphere whose radius is about 0.4 of its atom's shortest bond.", "In our tests on five chlorides and bromides, the gap in r²SCAN with a U was up to 1.5 eV too narrow. We have tested no fluoride, whose gap may be several eV too narrow."], "caution": "Some of these results are doubtful; see the notes after them.", "values": {"magnetic_order": "ferromagnetic", "kind_of_order_is_decided_in_this_method": false, "net_moment_μB_per_formula_unit": 2.0, "magnetisation_T": 0.11, "site_moments_μB": {"Ni": 1.73}, "list_of_orders": [{"order": "spins opposed in all of the Ni–Ni pairs at 6.23 Å", "energy_meV_per_magnetic_atom": -0.1}, {"order": "spins opposed in 2/3 of the Ni–Ni pairs at 6.23 Å", "energy_meV_per_magnetic_atom": -0.1}, {"order": "spins opposed in 1/3 of the Ni–Ni pairs at 6.23 Å", "energy_meV_per_magnetic_atom": 0.0}, {"order": "parallel spins", "energy_meV_per_magnetic_atom": 0}]}, "structure": {"cell": {"a": 7.078, "c": 14.103}, "sites": [["Ag", "18f", 0.0057, 0.4199, 0.0926], ["Ni", "3a", 0, 0, 0], ["F", "6c", 0, 0, 0.3473], ["F", "18f", 0.0272, 0.2435, 0.918]], "relaxed_in": "r²SCAN+U (U = 2.4 eV on Ni)", "starting_structure": "a calculated one from the Alexandria database"}, "ground_state": {"method": "r²SCAN+U", "program": "dft", "energy_above_hull_meV_per_atom": 16}, "notes_on_the_results": {"notes": ["By their coarse meshes of k-points, the list's energies can be several meV off.", "The lowest orders that were compared lie within 1 meV per magnetic atom of each other, so in this method the crystal would order only below about 10 K, if at all, unless other pairs of spins couple more strongly.", "The magnetic order is undecided, since the lowest states are too close to rank with confidence. One of them has opposed spins and no net moment, and the values are for another.", "No state is clearly lower than this one, of those found from five collinear starts. The list's distances and energies, per Ni, are from rougher runs with fewer k-points, on the structure relaxed from parallel spins. With the full k-points, and relaxed only where that promised a gain, the best other state lies 0.1 meV per Ni lower. That is so slight that parallel spins are shown by convention. In the rougher runs, an opposed order at 0.0 meV per Ni has a gap in r²SCAN+U that is 0.05 eV wider than parallel spins'. The list leaves out the state without moments, which lies at +2842."]}}